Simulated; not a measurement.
{"formula": "KBaAmO4", "space_group": "I4mm", "property": "Bader charges", "method": {"name": "r²SCAN, with Bader's analysis of the density", "program": "our DFT code", "known_error": "In our tests on over 100 crystals, our DFT code's and VASP's mean charges of an element differed by 0.01 e in the median, and by about 0.3 e at most, in perchlorates, where our DFT code's match a calculation with all the electrons."}, "notes": ["A Bader charge is not an oxidation state: in a salt it's usually smaller, and in an alloy it also counts how the atoms share the space.", "Our own script averages the atoms' charges, and gives any maximum of the density on a bond between two like atoms of a non-metal or metalloid to those atoms.", "The values leave out spin–orbit coupling.", "The remaining notes are on the crystal's structure and ground state.", "Nearly all the compounds of Am from which the hull is built are copies of like elements' compounds, so a missing competing phase is likelier than usual.", "A partly filled 5f shell has several states in r²SCAN, and a calculation can end in one that is up to 0.1 eV per atom above the lowest, with another gap and another ranking of the magnetic orders. In our tests against measurement, r²SCAN bound trivalent americium too weakly, by about 0.8 eV for each Am atom, and tetravalent by 0.4. So it can make americium divalent where it really isn't.", "r²SCAN puts the filled 5f levels of americium too high and the empty ones too low, so the real gap may be much wider than r²SCAN's, as it was by 1.5 to 2 eV in our tests of three dioxides.", "With spin–orbit coupling a gap in r²SCAN is usually too narrow, so it needn't be nearer the real one than the gap without.", "r²SCAN can choose the wrong magnetic order, or give one to a crystal that really has none."], "caution": "The crystal's structure or ground state is in some doubt; see the notes after the results.", "structure": {"cell": {"a": 4.337, "c": 13.181}, "sites": [["K", "2a", 0, 0, 0], ["Ba", "2a", 0, 0, 0.2938], ["Am", "2a", 0, 0, 0.6428], ["O", "2a", 0, 0, 0.4901], ["O", "2a", 0, 0, 0.7981], ["O", "4b", 0, 0.5, 0.153]], "relaxed_in": "r²SCAN", "starting_structure": "a guess, made by putting other elements into another crystal's structure, with its cell estimated from like compounds, by learned potentials and a fit to DFT's volumes"}, "values": {"mean_charges_e": {"K": 0.84, "Ba": 1.58, "Am": 2.39, "O": -1.2}, "mean_basin_volumes_Å3": {"K": 19.6, "Ba": 25.8, "Am": 14.2, "O": 16.1}}, "ground_state": {"method": "r²SCAN", "program": "our DFT code", "energy_above_hull_meV_per_atom": 0, "magnetic_order": "antiferromagnetic"}, "notes_on_the_results": {"notes": ["The remaining notes are on the crystal's structure and ground state.", "The ground state's moments on americium are the spins alone, without the orbital moments that spin–orbit coupling brings. The real moments on americium, and their order, may be quite different, or they may vanish."]}, "run_times": {"this_property": ["Our DFT code, r²SCAN single point with Bader charges (14 atoms, 144 k-points, spin-polarised): 38 s on 16 vCPUs (Intel Xeon)."]}}